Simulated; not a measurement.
{"material": "amorphous Be₀.₆Mg₀.₄O₀.₇₃N₀.₁₈ on monolayer MoS₂", "family": "amorphous insulators on monolayer channels", "design": {"channel": "MoS2", "host": "Be", "guest": "Mg", "share": 0.4, "nitrogen": 0.2}, "what": "one periodic stack of amorphous Be₀.₆Mg₀.₄O₀.₇₃N₀.₁₈ and monolayer MoS₂, with two interfaces", "formula": "Be51Mg34Mo12H8N16O65S24", "method": "A stack is periodic, with one perfect trigonal prismatic sheet of 12 formula units between the two faces of a film of the insulator. The film was melted and quenched alone by the learned potential PET-MAD, with every mass set to 25 u, and four hydrogens on each face, which extra anions balance (two H₂O in an oxide). Restraints kept it within 21 Å, the anions apart, and each hydrogen on an anion near its face. That potential, with D3's dispersion, laid the sheet on the film and set the stack's height. Then r²SCAN+rVV10 relaxed its atoms for up to about eight steps at Γ, and r²SCAN at one other k-point lined up the sheet and the film's middle by the potentials at their atoms. The insulator's edges are medians over 6 cells of the glass alone, which PET-MAD quenched and r²SCAN relaxed. They are from PBE0 with 1/ε∞ of exact exchange, in one snapshot of PET-MAD's zero-point and 300 K vibrations. The sheet is cut from the 2H crystal, as r²SCAN+rVV10 relaxes that. Its edges are the free sheet's in HSE06, each moved as spin–orbit coupling moves r²SCAN's. The code is our DFT code, but for the crystal, the spin–orbit shifts and the glass's ε∞, which are VASP's.", "check_against_measurements": {"summary": "This method failed its check, against 20 barriers for holes by photoemission on MoS₂ and WS₂ of one or more layers. A change of insulator was 1.31 eV off (root mean square), where 0.5 was allowed and predicting no change gives 1.28. The values were 1.0 eV off, and the worst, one each of TiO₂ and ZnO, 2.5 eV. Three changes of channel on silica were 0.95 eV off, against 0.57. Six conduction edges by internal photoemission were from 0.4 eV too low to 1.4 eV too high. These figures are from before hydrogen was tethered to the anions in the melt. The channel's gap, which the barrier for electrons subtracts, is unchecked, as are the density, the permittivity and the bonds.", "properties": {}}, "caveats": ["The barriers rest on the dipoles of the film's faces, which the potential and the assumed amount of hydrogen set, and the standard errors leave that out. The potential feels no long-range field, and nothing keeps a film unpolarised. So a stack's barriers are for the film's middle, between faces whose own can differ by 2 eV. An insulator that is grown on a sheet may meet it quite differently, and its screening of the sheet's gap isn't included.", "A stack has a gap if r²SCAN gives it over 0.3 eV at its one k-point. The others are averaged in, and the mean is unsound if they are the majority.", "By our own rule, a cell is partly crystallised if its cations' strongest Bragg peak is over half a perfect crystal's. Glassy ones have 0.15 to 0.4 of it, and some lie between.", "The hybrid's gaps of these glasses can miss those of real films by about 2 eV either way. Silica's is 9.9 eV against a measured 8.9 (Afanas'ev and Stesmans, 2000).", "The quick quench leaves defects in some films, such as molecules of water, or silicon with under four anions."], "this_stack": {"electron_barrier_ev": 2.9, "hole_barrier_ev": 0.393, "r2scan_gap_at_one_k_point_ev": 0.447}, "mean_of_all_stacks": {"electron_barrier_ev": 3.146, "hole_barrier_ev": 0.142, "percent_with_a_gap": 62.5}, "partly_crystallised": false, "strongest_bragg_peak_of_the_cations": 0.137, "closest_pair_across_without_hydrogen": {"atoms": "S–O", "angstrom": 2.69}, "hydrogens_on_no_anion": 0, "quench_ps": 15.9, "structure_from_learned_potential": {"lattice_angstrom": [[11.0, 0.0, 0.0], [-5.5, 9.526, 0.0], [0.0, 0.0, 23.82]], "sites_fractional": [["Mo", 0.1776, 0.6752, 0.0644], ["S", 0.8424, 0.3409, 0.9979], ["S", 0.8449, 0.341, 0.1283], ["Mo", 0.3442, 0.008, 0.0659], ["S", 0.0106, 0.6746, 0.9999], ["S", 0.0098, 0.6738, 0.1298], ["Mo", 0.1766, 0.1745, 0.0647], ["S", 0.8441, 0.8387, 0.9983], ["S", 0.843, 0.8415, 0.1291], ["Mo", 0.3453, 0.5076, 0.064], ["S", 0.0105, 0.1726, 0.9976], ["S", 0.0056, 0.17, 0.1275], ["Mo", 0.5102, 0.8404, 0.0643], ["S", 0.1786, 0.508, 0.9988], ["S", 0.177, 0.5075, 0.1276], ["Mo", 0.5096, 0.3401, 0.0648], ["S", 0.1796, 0.0101, 0.0015], ["S", 0.1762, 0.008, 0.1306], ["Mo", 0.6767, 0.6741, 0.0641], ["S", 0.3443, 0.3404, 0.999], ["S", 0.3429, 0.3408, 0.1298], ["Mo", 0.842, 0.005, 0.0625], ["S", 0.5106, 0.6745, 0.9989], ["S", 0.5104, 0.6744, 0.1295], ["Mo", 0.6763, 0.1738, 0.0638], ["S", 0.3437, 0.8426, 0.9995], ["S", 0.3442, 0.8402, 0.1304], ["Mo", 0.8428, 0.5071, 0.0642], ["S", 0.5085, 0.1736, 0.9996], ["S", 0.5116, 0.1751, 0.1304], ["Mo", 0.0101, 0.8411, 0.0648], ["S", 0.6751, 0.506, 0.9994], ["S", 0.6766, 0.5077, 0.1298], ["Mo", 0.0094, 0.3391, 0.0628], ["S", 0.6749, 0.0062, 0.9979], ["S", 0.6784, 0.0079, 0.1288], ["O", 0.1622, 0.6863, 0.5936], ["O", 0.0833, 0.3112, 0.2293], ["Mg", 0.3804, 0.5749, 0.4904], ["Mg", 0.5089, 0.715, 0.3845], ["Mg", 0.9506, 0.2792, 0.2887], ["O", 0.0111, 0.7629, 0.6855], ["O", 0.9331, 0.0216, 0.3991], ["Be", 0.9314, 0.0141, 0.2894], ["Be", 0.6305, 0.9284, 0.4445], ["O", 0.9091, 0.951, 0.7281], ["Mg", 0.8694, 0.0633, 0.5532], ["Mg", 0.8198, 0.8226, 0.4313], ["Be", 0.164, 0.0384, 0.5675], ["N", 0.6421, 0.9409, 0.3801], ["O", 0.2596, 0.0517, 0.6165], ["Mg", 0.4335, 0.3063, 0.2922], ["Mg", 0.0811, 0.9823, 0.674], ["O", 0.8781, 0.7888, 0.8122], ["Be", 0.4965, 0.122, 0.2816], ["Mg", 0.6211, 0.8109, 0.542], ["Mg", 0.7108, 0.8693, 0.6803], ["Mg", 0.3905, 0.1465, 0.6802], ["Be", 0.42, 0.6882, 0.6321], ["Mg", 0.3163, 0.2629, 0.4981], ["N", 0.865, 0.4812, 0.6061], ["O", 0.4977, 0.2823, 0.5177], ["N", 0.2006, 0.2165, 0.4176], ["Be", 0.2273, 0.5564, 0.8578], ["Mg", 0.4403, 0.1324, 0.5719], ["O", 0.3305, 0.3982, 0.2725], ["O", 0.3629, 0.6453, 0.3149], ["Be", 0.8063, 0.8171, 0.7638], ["N", 0.0127, 0.2523, 0.474], ["Be", 0.0954, 0.3303, 0.5343], ["N", 0.5467, 0.0044, 0.2804], ["Be", 0.7284, 0.3534, 0.2764], ["O", 0.1384, 0.4141, 0.8276], ["Be", 0.8171, 0.0599, 0.3677], ["Be", 0.5793, 0.2636, 0.4671], ["O", 0.0235, 0.376, 0.7055], ["O", 0.2162, 0.0699, 0.7401], ["Mg", 0.655, 0.4012, 0.6424], ["Be", 0.7795, 0.6749, 0.855], ["Be", 0.2191, 0.5271, 0.3498], ["O", 0.2273, 0.2928, 0.564], ["O", 0.7319, 0.0598, 0.7227], ["O", 0.1551, 0.636, 0.8776], ["N", 0.2719, 0.4931, 0.411], ["Be", 0.0322, 0.1375, 0.4402], ["O", 0.3852, 0.603, 0.8439], ["O", 0.7572, 0.5207, 0.5118], ["O", 0.8105, 0.524, 0.2641], ["O", 0.9142, 0.8668, 0.2944], ["Be", 0.4827, 0.5228, 0.8516], ["Be", 0.0993, 0.2053, 0.609], ["O", 0.9131, 0.1921, 0.8004], ["O", 0.2998, 0.4803, 0.7354], ["Be", 0.8945, 0.836, 0.578], ["N", 0.8116, 0.0578, 0.2942], ["Be", 0.265, 0.9454, 0.8566], ["O", 0.0883, 0.1512, 0.3032], ["Mg", 0.1122, 0.827, 0.5012], ["Mg", 0.9538, 0.3758, 0.6311], ["Be", 0.3119, 0.036, 0.7806], ["O", 0.7061, 0.9483, 0.6037], ["Mg", 0.0437, 0.9811, 0.7956], ["O", 0.188, 0.6679, 0.7093], ["Mg", 0.5248, 0.5438, 0.7265], ["Be", 0.3031, 0.4648, 0.7994], ["O", 0.9414, 0.6886, 0.3508], ["O", 0.5737, 0.4979, 0.5882], ["N", 0.0552, 0.4649, 0.3351], ["Be", 0.5829, 0.4551, 0.5248], ["Be", 0.1819, 0.0655, 0.8797], ["Mg", 0.3568, 0.8565, 0.7372], ["Be", 0.0561, 0.2468, 0.8337], ["Be", 0.7959, 0.4927, 0.7521], ["Mg", 0.5251, 0.2688, 0.8064], ["Mg", 0.016, 0.6075, 0.2971], ["O", 0.2437, 0.8664, 0.799], ["Mg", 0.374, 0.4262, 0.6211], ["O", 0.6292, 0.637, 0.8666], ["Be", 0.1784, 0.283, 0.2665], ["Be", 0.5792, 0.506, 0.4187], ["Be", 0.6545, 0.1187, 0.5135], ["Mg", 0.1339, 0.5654, 0.4538], ["Mg", 0.9487, 0.1609, 0.7143], ["Be", 0.418, 0.5544, 0.2833], ["O", 0.7894, 0.8009, 0.5205], ["O", 0.4947, 0.4896, 0.4786], ["N", 0.1309, 0.1604, 0.8469], ["Be", 0.233, 0.5926, 0.5769], ["N", 0.1718, 0.8141, 0.2768], ["Be", 0.1905, 0.5026, 0.6993], ["Be", 0.9962, 0.6394, 0.5946], ["Mg", 0.5813, 0.7653, 0.829], ["O", 0.6472, 0.7521, 0.7543], ["O", 0.8318, 0.2283, 0.3914], ["Be", 0.1509, 0.3394, 0.4344], ["Be", 0.6412, 0.6357, 0.6204], ["O", 0.5105, 0.0151, 0.5395], ["O", 0.7344, 0.5528, 0.7074], ["O", 0.8518, 0.5945, 0.8756], ["Be", 0.7142, 0.1113, 0.2586], ["Be", 0.3232, 0.3732, 0.3939], ["O", 0.661, 0.6625, 0.3904], ["O", 0.3501, 0.107, 0.2715], ["Mg", 0.0377, 0.7097, 0.8368], ["N", 0.4139, 0.3892, 0.8104], ["Be", 0.9369, 0.3942, 0.3826], ["Mg", 0.6435, 0.177, 0.7177], ["Mg", 0.2792, 0.0563, 0.4238], ["O", 0.9881, 0.249, 0.5871], ["O", 0.1151, 0.1897, 0.6719], ["Mg", 0.6228, 0.1302, 0.3686], ["O", 0.4142, 0.6992, 0.5628], ["Be", 0.6481, 0.9581, 0.3137], ["O", 0.6579, 0.4096, 0.4221], ["Mg", 0.3641, 0.8168, 0.2797], ["Be", 0.2442, 0.7262, 0.6495], ["O", 0.9728, 0.7503, 0.5607], ["Mg", 0.5668, 0.0032, 0.6208], ["O", 0.4524, 0.074, 0.7477], ["Be", 0.8505, 0.6871, 0.5122], ["Be", 0.8529, 0.6831, 0.674], ["O", 0.6591, 0.9695, 0.8326], ["O", 0.4596, 0.3895, 0.3712], ["Be", 0.0228, 0.8405, 0.3254], ["O", 0.5186, 0.7818, 0.467], ["N", 0.595, 0.2737, 0.3153], ["O", 0.9566, 0.5739, 0.7692], ["N", 0.7431, 0.283, 0.4965], ["Be", 0.234, 0.9786, 0.2982], ["Mg", 0.2651, 0.2787, 0.7288], ["O", 0.261, 0.5376, 0.6357], ["O", 0.1779, 0.4979, 0.5241], ["O", 0.156, 0.9789, 0.3557], ["O", 0.7337, 0.0427, 0.4879], ["O", 0.2194, 0.0363, 0.5057], ["Be", 0.7839, 0.4344, 0.4602], ["Be", 0.7922, 0.4156, 0.5474], ["N", 0.1164, 0.8972, 0.8851], ["N", 0.5764, 0.1882, 0.6404], ["Be", 0.7655, 0.0687, 0.7867], ["Be", 0.5508, 0.3077, 0.377], ["Be", 0.3015, 0.2386, 0.8378], ["O", 0.4099, 0.8254, 0.6578], ["Mg", 0.3865, 0.8304, 0.5105], ["O", 0.4859, 0.1543, 0.4175], ["N", 0.346, 0.1157, 0.8477], ["O", 0.94, 0.7456, 0.4546], ["O", 0.7949, 0.7537, 0.6321], ["Mg", 0.76, 0.6718, 0.3148], ["Be", 0.943, 0.648, 0.4104], ["Be", 0.052, 0.6723, 0.7214], ["O", 0.7156, 0.3376, 0.7716], ["O", 0.5826, 0.6306, 0.2711], ["Be", 0.1093, 0.0996, 0.3622], ["O", 0.7887, 0.2701, 0.2494], ["O", 0.9354, 0.5043, 0.4286], ["O", 0.4369, 0.3497, 0.6837], ["Mg", 0.9628, 0.3948, 0.781], ["O", 0.0101, 0.0066, 0.5842], ["O", 0.2257, 0.767, 0.4641], ["Be", 0.8466, 0.221, 0.462], ["O", 0.5349, 0.6573, 0.6537], ["H", 0.126, 0.3942, 0.2065], ["H", 0.8083, 0.5359, 0.224], ["H", 0.1644, 0.8271, 0.2345], ["H", 0.603, 0.6527, 0.2319], ["H", 0.1998, 0.7015, 0.9078], ["H", 0.0513, 0.8504, 0.9176], ["H", 0.6812, 0.0116, 0.8693], ["H", 0.8189, 0.534, 0.9076]]}, "structure_after_r2scan": {"lattice_angstrom": [[11.0, 0.0, 0.0], [-5.5, 9.526, 0.0], [0.0, 0.0, 23.82]], "sites_fractional": [["Mo", 0.19, 0.6961, 0.0631], ["S", 0.8558, 0.3622, 0.9967], ["S", 0.8575, 0.3624, 0.1281], ["Mo", 0.3564, 0.0296, 0.0639], ["S", 0.0234, 0.695, 0.9984], ["S", 0.0229, 0.696, 0.1288], ["Mo", 0.1889, 0.1959, 0.0633], ["S", 0.8562, 0.86, 0.9961], ["S", 0.8563, 0.8632, 0.1279], ["Mo", 0.3575, 0.5289, 0.0635], ["S", 0.0232, 0.1954, 0.996], ["S", 0.0178, 0.1904, 0.1265], ["Mo", 0.5221, 0.8621, 0.0631], ["S", 0.1912, 0.5282, 0.998], ["S", 0.1891, 0.5286, 0.1279], ["Mo", 0.522, 0.3611, 0.0638], ["S", 0.1918, 0.0322, 0.9984], ["S", 0.1887, 0.0293, 0.1294], ["Mo", 0.6899, 0.6957, 0.0627], ["S", 0.3567, 0.3624, 0.9975], ["S", 0.3552, 0.3614, 0.1292], ["Mo", 0.8551, 0.0272, 0.0609], ["S", 0.5227, 0.6956, 0.9975], ["S", 0.5241, 0.6966, 0.1288], ["Mo", 0.6898, 0.1962, 0.063], ["S", 0.3556, 0.8632, 0.9974], ["S", 0.3562, 0.862, 0.1293], ["Mo", 0.8564, 0.5283, 0.0631], ["S", 0.5224, 0.1957, 0.9978], ["S", 0.5241, 0.1955, 0.1295], ["Mo", 0.0235, 0.8631, 0.0628], ["S", 0.6877, 0.5268, 0.9981], ["S", 0.6897, 0.5291, 0.1287], ["Mo", 0.0219, 0.3607, 0.0623], ["S", 0.6873, 0.0286, 0.9966], ["S", 0.6907, 0.029, 0.128], ["O", 0.1624, 0.6845, 0.5939], ["O", 0.0877, 0.3181, 0.2272], ["Mg", 0.379, 0.5708, 0.49], ["Mg", 0.507, 0.7114, 0.3842], ["Mg", 0.9453, 0.2748, 0.2847], ["O", 0.0081, 0.7582, 0.6872], ["O", 0.9318, 0.0191, 0.3971], ["Be", 0.9276, 0.0091, 0.2884], ["Be", 0.6264, 0.9244, 0.4441], ["O", 0.9049, 0.9466, 0.7291], ["Mg", 0.8685, 0.0593, 0.5545], ["Mg", 0.817, 0.8197, 0.4316], ["Be", 0.1591, 0.0319, 0.5681], ["N", 0.6396, 0.9364, 0.3792], ["O", 0.256, 0.0466, 0.6171], ["Mg", 0.4336, 0.3047, 0.2915], ["Mg", 0.0768, 0.9772, 0.6741], ["O", 0.8777, 0.7898, 0.8152], ["Be", 0.4941, 0.1174, 0.2805], ["Mg", 0.6195, 0.81, 0.5413], ["Mg", 0.7075, 0.8628, 0.6808], ["Mg", 0.3874, 0.1426, 0.6807], ["Be", 0.4197, 0.6847, 0.6326], ["Mg", 0.3132, 0.2589, 0.4989], ["N", 0.8642, 0.4787, 0.606], ["O", 0.4946, 0.2766, 0.5176], ["N", 0.1986, 0.2122, 0.4167], ["Be", 0.2255, 0.5516, 0.8595], ["Mg", 0.4375, 0.1275, 0.5722], ["O", 0.3283, 0.3954, 0.2722], ["O", 0.3598, 0.6411, 0.3142], ["Be", 0.8043, 0.8129, 0.7651], ["N", 0.0103, 0.2475, 0.4738], ["Be", 0.0923, 0.3272, 0.5342], ["N", 0.5425, 0.9985, 0.2796], ["Be", 0.7254, 0.3473, 0.2737], ["O", 0.1358, 0.4088, 0.8299], ["Be", 0.8154, 0.0584, 0.3673], ["Be", 0.5758, 0.2576, 0.4669], ["O", 0.02, 0.3721, 0.7065], ["O", 0.2103, 0.0661, 0.7421], ["Mg", 0.6542, 0.3957, 0.6421], ["Be", 0.7789, 0.6735, 0.8572], ["Be", 0.2144, 0.5208, 0.349], ["O", 0.2265, 0.29, 0.5651], ["O", 0.7277, 0.0539, 0.7244], ["O", 0.1534, 0.6315, 0.8795], ["N", 0.2681, 0.4883, 0.4103], ["Be", 0.0299, 0.1333, 0.4392], ["O", 0.3829, 0.5975, 0.8459], ["O", 0.7551, 0.5154, 0.5113], ["O", 0.8089, 0.5181, 0.2625], ["O", 0.912, 0.8623, 0.2923], ["Be", 0.4796, 0.5166, 0.8528], ["Be", 0.1001, 0.2079, 0.6101], ["O", 0.9127, 0.1868, 0.8014], ["O", 0.2961, 0.4761, 0.7373], ["Be", 0.8913, 0.8296, 0.5784], ["N", 0.8084, 0.0545, 0.2923], ["Be", 0.2604, 0.9381, 0.8575], ["O", 0.0851, 0.1471, 0.3009], ["Mg", 0.1084, 0.8231, 0.4999], ["Mg", 0.954, 0.3746, 0.6316], ["Be", 0.3051, 0.0297, 0.7813], ["O", 0.704, 0.9444, 0.6045], ["Mg", 0.0383, 0.9841, 0.7963], ["O", 0.1845, 0.662, 0.7109], ["Mg", 0.5242, 0.5382, 0.727], ["Be", 0.3, 0.459, 0.801], ["O", 0.9388, 0.6844, 0.3499], ["O", 0.5723, 0.4928, 0.588], ["N", 0.0501, 0.4566, 0.3331], ["Be", 0.5806, 0.4502, 0.5244], ["Be", 0.1796, 0.0576, 0.8827], ["Mg", 0.3515, 0.8508, 0.7379], ["Be", 0.0534, 0.2413, 0.8365], ["Be", 0.7925, 0.4864, 0.7532], ["Mg", 0.5183, 0.2583, 0.8069], ["Mg", 0.0126, 0.6023, 0.2969], ["O", 0.2373, 0.8598, 0.8], ["Mg", 0.3747, 0.4251, 0.6213], ["O", 0.6268, 0.6307, 0.8682], ["Be", 0.1759, 0.2811, 0.2663], ["Be", 0.5773, 0.5015, 0.4182], ["Be", 0.6516, 0.1126, 0.5138], ["Mg", 0.1297, 0.559, 0.4539], ["Mg", 0.9444, 0.1573, 0.7141], ["Be", 0.4167, 0.5519, 0.2831], ["O", 0.7857, 0.795, 0.5208], ["O", 0.4919, 0.4845, 0.4779], ["N", 0.1257, 0.1533, 0.8528], ["Be", 0.2322, 0.5896, 0.5769], ["N", 0.168, 0.8109, 0.2767], ["Be", 0.1876, 0.4987, 0.7009], ["Be", 0.9961, 0.6361, 0.5941], ["Mg", 0.5779, 0.7594, 0.8299], ["O", 0.6452, 0.7453, 0.7557], ["O", 0.8282, 0.2208, 0.3911], ["Be", 0.1484, 0.3345, 0.4337], ["Be", 0.6396, 0.6303, 0.6204], ["O", 0.507, 0.0089, 0.5398], ["O", 0.7319, 0.5467, 0.7084], ["O", 0.8574, 0.6012, 0.8804], ["Be", 0.7081, 0.1047, 0.257], ["Be", 0.3222, 0.3697, 0.3935], ["O", 0.6591, 0.6582, 0.3901], ["O", 0.3489, 0.1054, 0.2698], ["Mg", 0.038, 0.706, 0.8371], ["N", 0.4077, 0.3815, 0.8122], ["Be", 0.9321, 0.3865, 0.3814], ["Mg", 0.6395, 0.1709, 0.7188], ["Mg", 0.2751, 0.0564, 0.4228], ["O", 0.9871, 0.2467, 0.5875], ["O", 0.1118, 0.1861, 0.6728], ["Mg", 0.6182, 0.1234, 0.3689], ["O", 0.4129, 0.695, 0.5634], ["Be", 0.6458, 0.9534, 0.3128], ["O", 0.6556, 0.4049, 0.4215], ["Mg", 0.3596, 0.8129, 0.2828], ["Be", 0.242, 0.7157, 0.6506], ["O", 0.971, 0.7455, 0.56], ["Mg", 0.5628, 0.9972, 0.6216], ["O", 0.447, 0.0692, 0.7492], ["Be", 0.8476, 0.6815, 0.5117], ["Be", 0.8505, 0.677, 0.6746], ["O", 0.6604, 0.9639, 0.8345], ["O", 0.4582, 0.3862, 0.3698], ["Be", 0.0217, 0.8361, 0.3234], ["O", 0.5139, 0.7776, 0.4665], ["N", 0.5946, 0.269, 0.3145], ["O", 0.9531, 0.5684, 0.7709], ["N", 0.7398, 0.2767, 0.4959], ["Be", 0.2318, 0.9777, 0.2966], ["Mg", 0.2626, 0.2755, 0.7294], ["O", 0.258, 0.5362, 0.6369], ["O", 0.1769, 0.4941, 0.5243], ["O", 0.1535, 0.9762, 0.354], ["O", 0.7304, 0.0359, 0.4881], ["O", 0.2137, 0.0316, 0.5058], ["Be", 0.7814, 0.4286, 0.4597], ["Be", 0.7903, 0.4115, 0.5474], ["N", 0.1192, 0.8911, 0.8913], ["N", 0.572, 0.182, 0.6412], ["Be", 0.7643, 0.0637, 0.7879], ["Be", 0.5498, 0.3042, 0.3762], ["Be", 0.2956, 0.2325, 0.8405], ["O", 0.409, 0.8195, 0.6596], ["Mg", 0.3809, 0.8249, 0.5108], ["O", 0.4816, 0.1502, 0.4166], ["N", 0.3395, 0.1079, 0.8492], ["O", 0.936, 0.7405, 0.4537], ["O", 0.7928, 0.7473, 0.6328], ["Mg", 0.7582, 0.668, 0.3146], ["Be", 0.9396, 0.6423, 0.4097], ["Be", 0.0484, 0.6666, 0.7226], ["O", 0.7119, 0.3314, 0.7737], ["O", 0.5809, 0.6257, 0.2707], ["Be", 0.1051, 0.0956, 0.3606], ["O", 0.7812, 0.2623, 0.2443], ["O", 0.9324, 0.4982, 0.4273], ["O", 0.4332, 0.3453, 0.6846], ["Mg", 0.9605, 0.3893, 0.7823], ["O", 0.0056, 0.9989, 0.5852], ["O", 0.2211, 0.7607, 0.4635], ["Be", 0.8437, 0.2149, 0.4617], ["O", 0.5323, 0.6502, 0.6541], ["H", 0.1398, 0.4129, 0.2138], ["H", 0.8073, 0.5326, 0.2226], ["H", 0.1619, 0.8205, 0.2341], ["H", 0.605, 0.6637, 0.2333], ["H", 0.2021, 0.7051, 0.9066], ["H", 0.0368, 0.8329, 0.9165], ["H", 0.6821, 0.0075, 0.871], ["H", 0.8172, 0.5244, 0.9062]]}, "definitions": "The barrier for holes is the channel's valence edge less the insulator's, and that for electrons is the insulator's conduction edge less the channel's. By our own rule, the glass's valence edge passes over one filled level for every 20 anions, which in oxides usually puts it 0.2 to 0.7 eV under the highest, and with nitrogen can put it further. Its conduction edge passes over up to as many empty levels that are spread over fewer than ten atoms.", "run_times": ["r²SCAN and HSE06 on the channel in our DFT code, 2 runs (3 to 12 atoms): 8 to 30 s each on 16 vCPUs (AMD EPYC, Intel Xeon).", "melt, quench and vibrations of the glass with PET-MAD, 6 runs (147 atoms): 3,149 to 3,360 s each on 4 vCPUs (AMD EPYC).", "r²SCAN relaxation of the glass in our DFT code, 6 runs (147 atoms): 102 to 812 s each on 16 vCPUs (AMD EPYC, Intel Xeon).", "levels of the glass in our DFT code, once with HSE06 and twice with dielectric-dependent PBE0, 6 runs (147 atoms): 258 to 689 s each on 16 vCPUs (AMD EPYC, Intel Xeon).", "melt and quench of the film with PET-MAD, 16 runs (174 atoms): 2,611 to 4,003 s each on 4 vCPUs (AMD EPYC).", "relaxation of the sheet on the film with PET-MAD and D3, 16 runs (210 atoms): 623 to 987 s each on 4 vCPUs (AMD EPYC).", "r²SCAN+rVV10 relaxation of the stack in our DFT code, 16 runs (210 atoms): 82 to 425 s each on 16 vCPUs (AMD EPYC, Intel Xeon)."]}